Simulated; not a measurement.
{"formula": "C2H6MnO6", "space_group": "P2_1/c", "property": "orbital make-up of the electronic states", "method": {"name": "r²SCAN+U+rVV10 (U = 1.7 eV on Mn), with Löwdin's projections of the states", "program": "our DFT code", "known_error": "In our tests on eleven compounds of Cr to Ni, VASP's U, which acts on other orbitals than our DFT code's, gave the d states 1 to 9 points more of the valence edge, in one made the lowest empty state another band's, and moved the d states' centre up by up to 0.4 eV and the anion's p down by up to 0.6 in the five where those were compared, while another choice of orbitals often changes a share by 10 to 60% of itself."}, "notes": ["Our DFT code projects the states on free atoms' orbitals, made orthogonal by Löwdin's method, and our own script averages over energy, so counts and shares are approximate.", "A shell's centre is the mean energy of the middle 80% of its filled states, over all its element's atoms, and its marks are the means around their 10% and 90% points. Its count includes its share of the bonds, so a formally empty shell has one too.", "Energies are from the valence-band top, and states are counted down to −12 eV. A shell may have gaps between its marks, so its centre is a mean and needn't be a level. Weight in a distant band can pull a mark far out, and the centre too.", "The U lowers the filled states of the shell that it acts on and raises the empty ones, so these figures depend on its size.", "The shares of the highest filled and the lowest empty state are means over any states that are degenerate with them. Those within 0.3 eV can differ, since a flatter band nearby can outweigh that state.", "The rest of the states lies in shells that aren't named, such as most elements' outer s, or in no orbital, as between the atoms. Most metals' empty p shells aren't projected on, so their neighbours' counts and shares take in part of that weight.", "The remaining notes are on the crystal's structure and ground state.", "In our tests on oxides of divalent Mn or Ni, the gap in r²SCAN with a U was mostly too narrow, by up to 1.8 eV.", "r²SCAN+U+rVV10 can choose the wrong magnetic order, or give one to a crystal that really has none."], "caution": "Some of these results are doubtful; see the notes after them.", "structure": {"cell": {"a": 8.724, "b": 7.045, "c": 9.565, "beta": 98}, "sites": [["Mn", "2a", 0, 0, 0], ["Mn", "2d", 0.5, 0, 0.5], ["H", "4e", 0.0441, 0.1516, 0.2777], ["H", "4e", 0.1658, 0.0424, 0.624], ["H", "4e", 0.2086, 0.1027, 0.2347], ["H", "4e", 0.262, 0.6282, 0.4496], ["H", "4e", 0.2988, 0.088, 0.9815], ["H", "4e", 0.4031, 0.7572, 0.7494], ["C", "4e", 0.1658, 0.5974, 0.0726], ["C", "4e", 0.481, 0.1902, 0.2083], ["O", "4e", 0.0566, 0.7092, 0.0867], ["O", "4e", 0.0999, 0.1253, 0.1971], ["O", "4e", 0.2262, 0.002, 0.9249], ["O", "4e", 0.2759, 0.6361, 0.0041], ["O", "4e", 0.4111, 0.088, 0.2866], ["O", "4e", 0.4261, 0.2624, 0.5845]], "relaxed_in": "r²SCAN+U+rVV10 (U = 1.7 eV on Mn)", "starting_structure": "a measured one from the Crystallography Open Database"}, "values": {"filled_shells": {"Mn 3d": {"electrons_per_atom": 5.2, "centre_eV": -1.94, "lower_mark_eV": -4.7, "upper_mark_eV": -0.1}, "H 1s": {"electrons_per_atom": 0.5, "centre_eV": -7.37, "lower_mark_eV": -10.3, "upper_mark_eV": -2.2}, "C 2p": {"electrons_per_atom": 2.0, "centre_eV": -7.13, "lower_mark_eV": -10.1, "upper_mark_eV": -4.9}, "O 2p": {"electrons_per_atom": 4.9, "centre_eV": -4.63, "lower_mark_eV": -8.5, "upper_mark_eV": -2.0}}, "shares_within_0.3_eV_of_the_valence_band_top_percent": {"Mn 3d": 57, "O 2p": 36, "H 1s": 2, "C 2p": 1, "the rest": 4}, "shares_within_0.3_eV_of_the_conduction_band_bottom_percent": {"C 2p": 53, "O 2p": 32, "Mn 3d": 7, "H 1s": 1, "the rest": 8}, "shares_of_the_highest_filled_state_percent": {"Mn 3d": 60, "O 2p": 35, "H 1s": 1, "the rest": 4}, "shares_of_the_lowest_empty_state_percent": {"C 2p": 52, "O 2p": 31, "Mn 3d": 8, "H 1s": 2, "the rest": 9}}, "ground_state": {"method": "r²SCAN+U+rVV10", "program": "our DFT code", "energy_above_hull_meV_per_atom": 89, "magnetic_order": "antiferromagnetic"}, "notes_on_the_results": {"notes": ["What a shell has below the lowest energy that is counted, as in the 2s bands of N, O and F, is left out, so its count can be short. That limit may run through a band here, so the marks and centres of H 1s and C 2p may depend on it."]}, "run_times": {"this_property": ["Our DFT code, r²SCAN+U+rVV10 single point with density of states (60 atoms, 36 k-points, 336-point k-mesh for the density of states, spin-polarised): 5.4 min on 16 vCPUs (AMD EPYC)."]}}